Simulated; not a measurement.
{"formula": "La2CeP3", "space_group": "P-3m1", "property": "band gap", "method": {"name": "HSE06, without phonons or spin–orbit coupling", "program": "dft", "known_error": "In our tests HSE06 closed several narrow gaps, of up to 0.3 eV, and an optical one of 0.75 eV. A zero can also be false where the real crystal has a lower symmetry."}, "notes": ["The run keeps the crystal's symmetry, so it could miss a gap that needs orbitals or charges to order.", "The remaining notes are on the crystal's structure and ground state.", "r²SCAN leaves the 4f electron of trivalent Ce at the Fermi level, which can make an insulator a metal. A partly filled 4f shell has several states in r²SCAN, and a calculation can end in one that is up to 0.1 eV per atom above the lowest.", "r²SCAN+rVV10 can give a metal moments that are too large, or that the real one lacks, and can choose the wrong order."], "caution": "The crystal's structure or ground state is in some doubt; see the notes after the results.", "values": {"band_gap_eV": 0.0, "sizes_of_the_largest_moments_within_atomic_spheres_μB": {"Ce": 0.98}}, "structure": {"cell": {"a": 4.237, "c": 10.385}, "sites": [["La", "2d", "1/3", "2/3", 0.3317], ["Ce", "1a", 0, 0, 0], ["P", "1b", 0, 0, 0.5], ["P", "2d", "1/3", "2/3", 0.8399]], "relaxed_in": "r²SCAN+rVV10", "starting_structure": "a calculated one from the Open Quantum Materials Database"}, "ground_state": {"method": "r²SCAN+rVV10", "program": "dft", "energy_above_hull_meV_per_atom": 0, "band_gap_eV": 0.0, "magnetic_order": "ferromagnetic", "kind_of_order_is_decided_in_this_method": false}, "notes_on_the_results": {"notes": ["The bands touch, cross or nearly do, so any gap is under 0.05 eV.", "The band edges aren't followed once the gap has closed, so how far the bands overlap or have crossed is unknown.", "It isn't counted as a half-metal in HSE06: the minority spin has a gap of 0.09 eV, but the Fermi level lies at or beyond its lower edge.", "The remaining notes are on the crystal's structure and ground state.", "The magnetic order is undecided, since the lowest states are too close to rank with confidence."]}, "run_times": {"this_property": ["HSE06 single point with band energies, 2 runs (6 atoms, 144 k-points, bands at 4 k-points, spin-polarised): 2.2 to 15 min each on 16 vCPUs (Intel Xeon).", "PBEsol+U single point, 6 runs (6 atoms, 36 k-points, spin-polarised): 10 to 68 s each on 4 vCPUs (Intel Xeon), summing to 2.9 min.", "PBEsol+U search for the lowest filling of the orbitals (6 atoms, 36 k-points, spin-polarised, light settings): 15 s on 4 vCPUs (Intel Xeon).", "Together these used 4.7 vCPU-hours."]}}